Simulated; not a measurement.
{"formula": "Fe4Ni15Ru", "space_group": "P4/mmm", "property": "plasma frequency and Fermi velocity", "method": {"name": "r²SCAN", "program": "The DFT code and BoltzTraP2 26.3.1", "known_error": "In our tests on 28 metals, its plasma frequencies missed the measured ones by 13% in the median and were mostly too high, most of all in the magnets Fe and FeSn, at 1.7 and 2.6 times the measured."}, "notes": ["BoltzTraP2 interpolated the bands from 1600 irreducible k-points. The sums over the Fermi surface are at 300 K, without spin–orbit coupling. The plasma frequency is Drude's, unscreened. All electrons are taken to have one mean free path λ, which isn't calculated. Correlations that make electrons heavier are left out.", "These are the figures of the magnetic order that is given, and can change much with that order.", "The remaining notes are on the crystal's structure and ground state.", "r²SCAN puts the magnetic metals Cr, Fe and Co too low in energy beside many of their compounds, so one that has been made can seem unstable, most of all where that element is among its competing phases.", "r²SCAN can give a metal moments that are too large, or that the real one lacks, and can choose the wrong order."], "caution": "The crystal's structure or ground state is in some doubt; see the notes after the results.", "values": {"plasma_frequency_eV": 5.31, "rms_fermi_velocity_1e5_m_per_s": 4.18, "resistivity_times_mean_free_path_1e-16_ohm_m2": 10.0, "lowest_plasma_frequency_eV": 5.03, "highest_plasma_frequency_eV": 5.44, "resistivity_times_mean_free_path_along_best_axis_1e-16_ohm_m2": 9.35, "resistivity_times_mean_free_path_along_worst_axis_1e-16_ohm_m2": 11.7, "spin_polarisation_of_current_percent": 67}, "structure": {"cell": {"a": 3.532, "c": 17.641}, "sites": [["Fe", "2g", 0, 0, 0.2033], ["Fe", "2g", 0, 0, 0.401], ["Ni", "1c", 0.5, 0.5, 0], ["Ni", "2e", 0, 0.5, 0.5], ["Ni", "2h", 0.5, 0.5, 0.2026], ["Ni", "2h", 0.5, 0.5, 0.4009], ["Ni", "4i", 0, 0.5, 0.1037], ["Ni", "4i", 0, 0.5, 0.3019], ["Ru", "1a", 0, 0, 0]], "relaxed_in": "r²SCAN", "starting_structure": "a calculated one from the Alexandria database"}, "ground_state": {"method": "r²SCAN", "program": "dft", "energy_above_hull_meV_per_atom": 22, "magnetic_order": "ferromagnetic"}, "notes_on_the_results": {"notes": ["The plasma frequency is 5.44 eV in the ab plane and 5.03 along c, with a root mean square of 5.31.", "The resistivity times λ is 9.35 × 10⁻¹⁶ Ω m² in the ab plane and 11.7 along c, with a harmonic mean of 10.0.", "The mean plasma frequency is 4.85 eV for the majority spin and 2.16 eV for the minority spin, which add in squares. In these sums the two spins have 0.16 and 0.52 states per eV and atom, with root-mean-square velocities of 7.98 and 1.94 × 10⁵ m/s. With one relaxation time, the current's spin polarisation is 67%, in favour of the majority spin.", "The remaining notes are on the crystal's structure and ground state.", "The ground state leaves out spin–orbit coupling, which is strong on Ru, and can change or remove the moments, and with them the order and any gap."]}, "run_times": {"this_property": ["r²SCAN single point with band energies, 25 runs (20 atoms, 1,014 k-points, spin-polarised): from 39 s (bands at 56 k-points) to 2.9 min (bands at 160 k-points) on 16 vCPUs, summing to 49 min.", "BoltzTraP2, band interpolation and Boltzmann transport, 5 runs (20 atoms): from 35 s (39 bands, 56 irreducible k-points) to 66 s (44 bands, 1,600 irreducible k-points) on 4 vCPUs (Intel Xeon), summing to 4.3 min.", "Together these used 13 vCPU-hours."]}}